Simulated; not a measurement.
{"title": "Selective deposition: binding and first reactions of HfCp₂Cl₂ [dichlorobis(cyclopentadienyl)hafnium] on bare cubic TaN(100), distorted", "notation": "A star marks what is bound to the surface. Cp is cyclopentadienyl.", "series": [{"series": "Selective deposition: HfCp₂Cl₂ [dichlorobis(cyclopentadienyl)hafnium] on each surface", "what_changes": "the surface"}, {"series": "Selective deposition: each precursor on bare cubic TaN(100), distorted", "what_changes": "the precursor"}], "method": {"slab": "The slab was cut from the bulk crystal, with 3 atomic layers. The lowest is held at the bulk's places. The best arrangements from annealing with the learned potential PET-MAD-S were at most 0.01 eV lower in DFT. For this record DFT relaxed all but the 32 held atoms of the slab's 96 (Ta₄₈N₄₈), in a periodic cell of 12.41 by 12.41 Å at 90° (1.54 nm²) that is 25 Å high.", "dft": "Plane-wave PAW DFT, with a cutoff of 510 eV (around which the plane waves fade out), a 3×3 mesh of k-points centred on Γ, Gaussian smearing of 0.2 eV and a dipole correction. Each gas is one molecule in a box, at the same cutoff. Structures were converged on r²SCAN+rVV10's own forces, to 0.03 eV/Å unless a doubt says otherwise, by our optimiser, in which a learned potential only chooses the next point. Each energy is then a single point with a search for lower electronic states, magnetic ones included. The values in optB88-vdW, rev-vdW-DF2 and RPBE are such single points on r²SCAN+rVV10's structures, and not those methods' own minima or saddles. RPBE has no dispersion term, so can put a state that dispersion binds, as it does a large adsorbed molecule, far too high.", "search_for_poses": "Poses of the whole molecule were proposed by the learned potential PET-MAD-S 1.6.0 and another learned potential, from 240 starts and by brief heating. DFT relaxed 6 of the lowest. The bound state is the lowest that stayed whole, of those and of the reactions' own starts, and a lower one may exist.", "search_for_reactions": "The sorts of reaction were chosen by rule, from the molecule's groups and the face's sites. Each was searched with the potential PET-MAD (PET-MAD-S 1.6, learned from r²SCAN without spin), with D3(BJ) added, from many docked starts at a few sites of each kind and from the lowest poses, by climbing from half-made bonds and by driving them. It would flatten this face, so its forces on the face's atoms were shifted to vanish at DFT's structure. DFT followed the likeliest paths of the likeliest sorts, going by their tops and by how firmly their products are held. A product is its own path's, and a lower one may lie at another site. A saddle has a negative curvature in DFT, and was followed down on both sides. No barrier was searched for between the gas, the bound state and a path's own start. A lower path, or another reaction altogether, may exist.", "warnings": "The optimiser's points go through the program's interface for dynamics, which can warn of a trajectory's energy whenever the search jumps to an unrelated structure. A real change of electronic state at a given structure shows against its single point, and is then listed as a doubt.", "states": "All of these are r²SCAN+rVV10's, unless a key names another method. An atom's number is its place in the cell, and a bonded neighbour is any atom within about 1.3 times the sum of the covalent radii, which at a saddle can be a mere contact. Energies count from the surface before the step, with any arriving gas far away. An imaginary wavenumber is from DFT's curvature along a direction that the optimiser's model gave, so its size is a lower limit. Atoms' moments are Hirshfeld's. Where a molecule has no bound empty level, its LUMO is a state of its box. A d band's centre is taken from 10 eV below the Fermi level to 5 eV above. The dipole is the whole cell's, and is positive where its positive end is on top. Lists of vibrations hold the other atoms still, and so can give a smaller imaginary one. Positions are those of the molecule and the atoms that hold it, with the vacuum along +z."}, "known_errors": ["This method's transition states missed our check against measurements: r²SCAN+rVV10 put 18 of 19, mostly of small molecules on silicon and metals, lower against the gas than experiments do, and was off by 0.38 eV on average (76% of their mean size, or 3.7 decades in a rate at 250 °C), and rev-vdW-DF2 by 0.30 eV (59%). A second check judged r²SCAN+rVV10's mean errors by pass marks that we fixed beforehand. Its measurements are mostly of small molecules, and its desorptions mostly of weakly bound ones, near 200 K. The 55 free-energy barriers to desorption from metals were 22% off, mostly too high, which passes, but is no better than guessing one value for all (rev-vdW-DF2 was 30% off, mostly too low, and misses). Without Au and Ag r²SCAN+rVV10's error is 32%, which would miss. The 31 on bare oxides and graphite were 18% off, which passes (rev-vdW-DF2 was 29% off, and misses). The 20 prefactors of desorption were 1.5 decades off, mostly too high, which only just passes, but is no better than guessing one value for all. The 16 free-energy barriers to a first reaction on metals were 26% off, mostly too low, which misses (rev-vdW-DF2 was 26% off, mostly too low, and misses). The 14 free-energy barriers to a layer's decomposition on metals were 51% off, mostly too high, which misses, and is no better than guessing one value for all (rev-vdW-DF2 was 50% off, and misses). The worst was four times too high, in a perfect layer that left its fragments no free site, and 3 more layers gave no value. The 10 chances that a precursor reacts at a collision were 4.2 decades off, too high in 8, which misses, and is no better than guessing one value for all (rev-vdW-DF2 was 4.0 decades off, too high in 8, and misses). About half of those references are our estimates from the dose that saturates a face, whereas the calculation is for its best site. The 12 chances that H₂ or CH₄ reacts at a collision with a metal were 1.6 decades off, too high in 12, which passes (rev-vdW-DF2 was 1.0 decades off, too high in 10, and passes). The 43 full layers' densities were 27% off, which misses. On metals the outcome was right for 42 of 43 molecules that react on heating, and 18 of 27 that leave whole, which misses. Another 5 of its slowest cases hadn't ended. No rate was checked for a precursor of Mo, Ru or Hf, on a native oxide, or for any precursor on a layer.", "In r²SCAN+rVV10, 39 bound states moved by 0.02 eV on average (1% of the binding), and by 0.2 eV at most. The tops of 34 fastest reactions moved by 0.11 eV (11% of the barrier): four were lower by 0.1 to 0.5 eV, and three were higher, the worst by 0.8 and 1.2 eV. Once a slower reaction's top fell by 0.5 eV, which made it the fastest. Both searches share their potentials and their rules for sites, so they can miss the same path.", "Outside the rates, energies are electronic ones, extrapolated to no smearing, with no zero-point, thermal or entropy terms and no spin–orbit coupling. They hold for this slab and coverage, and the slab's size wasn't varied for this case.", "The face is one ideal slab, without steps, defects or impurities other than any that its description names, and it carries one such molecule in each cell.", "These are calculated steps on ideal slabs, and no forecast of whether or where a film grows, even where the methods agree. A rule that we built on such steps called 22 of 50 published cases of selective deposition rightly (44%), where always saying “no selectivity” gets 25.", "The TaN(100) slab isn't in its lowest form. The values here count from the slab as it was prepared, unless they say otherwise. We didn't test whether a state has taken a lower form.", "Our TaN(100) has only three planes, which may be too few. "], "doubts": ["Real cubic TaN has vacancies. This perfect, thin slab distorts, which lifts one top N in four and lowers the energy by about 0.17 eV for each top Ta. That pattern is this cell's, not a measured one, and an adsorbate can change it.", "Some of these results are doubtful; see the notes after them."], "binding": {"value": {"quantity": "adsorption energy, which is negative where it binds. With its sign turned it's the barrier to desorption, if none lies in the way of adsorption", "eV": {"r²SCAN+rVV10": -2.71, "optB88-vdW": -2.44, "rev-vdW-DF2": -2.21, "RPBE": -0.07}, "agreement": "The slab's 3 methods with dispersion agree on the sign, and span 0.50 eV, or 18% of r²SCAN+rVV10's value. RPBE, without dispersion, has the same sign as r²SCAN+rVV10."}, "relaxed_poses_above_the_lowest_in_r²SCAN+rVV10_eV": "0.00, 0.02, 0.06, 0.93, 0.93, 0.93. These are the relaxations' own energies, before any search for a lower magnetic state.", "held_by": "1 bond between its Hf and the face's N and 2 bonds between its Cl and the face's Ta", "shortest_distances_Å": {"its Hf to the face's N": 2.15, "its Cl to the face's Ta": 2.54}, "its_most_stretched_bond": "Hf–Cl, by 11%", "states": {"the surface alone": {"bonded_neighbours_Å": {"Ta65": "N49 2.13, N81 2.15, N84 2.21, N93 2.26, N96 2.31", "N81": "Ta70 2.15, Ta69 2.15, Ta65 2.15, Ta66 2.15, Ta38 2.69"}, "bader_charges_e": {"Ta65": 1.81, "N81": -1.67}, "moments_muB": {"cell": 0.01, "Ta65": -0.01, "N81": 0.0}, "work_function_eV": 3.34, "d_band_centres_from_the_fermi_level_eV": {"Ta65": -0.02}, "dipole_e_Å": 0.37}, "the free molecule": {"bonded_neighbours_Å": {"Hf97": "Cl119 2.40, Cl118 2.40, 10 C at 2.48 to 2.53", "Cl118": "Hf97 2.40"}, "bader_charges_e": {"Hf97": 2.25, "Cl118": -0.67}, "homo_lumo_gap_eV": {"r²SCAN+rVV10": 3.87}}, "the bound molecule": {"bonded_neighbours_Å": {"Ta65": "N49 2.23, N84 2.23, N93 2.27, N81 2.28, N96 2.31, Cl118 2.54", "N81": "Hf97 2.15, Ta69 2.20, Ta66 2.24, Ta70 2.26, Ta65 2.28", "Hf97": "N81 2.15, 10 C at 2.50 to 2.62, Cl119 2.67, Cl118 2.67", "Cl118": "Ta65 2.54, Hf97 2.67"}, "bader_charges_e": {"Ta65": 1.83, "N81": -1.7, "Hf97": 2.26, "Cl118": -0.7, "sum over the atoms from the gas": -0.14}, "moments_muB": {"cell": -0.57, "Ta65": -0.01, "N81": 0.0, "Hf97": 0.0, "Cl118": 0.0}, "work_function_eV": 2.67, "dipole_e_Å": 0.89}}, "vibrations": {"method": "r²SCAN+rVV10, harmonic, with imaginary wavenumbers written as negative", "moving_atoms": "C10H10Cl2HfN", "zero_point_energy_less_the_reactants_eV": 0.01, "wavenumbers_per_cm": [3247, 3246, 3240, 3238, 3226, 3217, 3213, 3195, 3172, 3060, 1476, 1468, 1465, 1461, 1397, 1395, 1393, 1386, 1286, 1280, 1154, 1148, 1091, 1087, 1084, 1076, 1044, 1036, 1032, 1027, 960, 930, 930, 920, 889, 861, 859, 858, 842, 840, 835, 825, 821, 819, 623, 621, 617, 615, 576, 445, 409, 290, 282, 278, 266, 259, 248, 231, 227, 201, 188, 173, 173, 152, 127, 84, 81, 74, 71, 46, 45, 40]}, "positions_Å": "N49 4.60 4.84 8.09; Ta65 4.75 4.71 10.31; Ta66 4.82 7.61 10.28; Ta69 7.62 4.78 10.25; Ta70 7.67 7.65 10.32; N81 6.23 6.17 11.26; N84 6.26 3.08 10.51; N93 3.05 6.22 10.35; N96 3.12 3.09 10.30; Hf97 6.17 6.24 13.41; C98 5.56 8.00 15.08; C99 5.43 8.68 13.86; C100 4.34 8.10 13.14; C101 3.78 7.09 13.96; C102 4.53 7.01 15.14; H103 6.30 8.20 15.84; H104 6.05 9.48 13.50; H105 3.86 8.55 12.28; H106 2.93 6.48 13.70; H107 4.35 6.33 15.96; C108 8.21 5.75 14.85; C109 7.11 5.30 15.62; C110 6.50 4.23 14.92; C111 7.26 3.98 13.75; C112 8.31 4.92 13.70; H113 8.86 6.57 15.10; H114 6.78 5.72 16.55; H115 5.62 3.69 15.23; H116 7.04 3.22 13.01; H117 9.07 5.00 12.93; Cl118 4.34 4.39 12.80; Cl119 8.13 7.94 12.81"}, "notes_on_the_binding": ["In optB88-vdW the atoms' moments differ much from r²SCAN+rVV10's in the surface alone and the bound molecule.", "In rev-vdW-DF2 the atoms' moments differ much from r²SCAN+rVV10's in the surface alone and the bound molecule.", "In RPBE the atoms' moments differ much from r²SCAN+rVV10's in the surface alone and the bound molecule."], "reactions": [{"sort": "scission of its Hf–Cl bond", "equation": "HfCp₂Cl₂ → Hf(C₅H₅)₂Cl* + Cl*", "reacting_bonds": {"where_the_path's_search_began": "with only the ligand brought to a Ta atom bonded to five N", "bonds_to_break": ["Hf97–Cl118"], "pairs_that_the_search_drew_together": ["Cl118–Ta69"]}, "outcome": "One saddle was found on the path.", "doubts": ["Some of these results are doubtful; see the notes after them."], "values": [{"quantity": "barrier, from the bound molecule to the highest saddle", "eV": {"r²SCAN+rVV10": 0.34, "optB88-vdW": 0.32, "rev-vdW-DF2": 0.33, "RPBE": 0.37}, "agreement": "The slab's 3 methods with dispersion span 0.02 eV, or 6% of r²SCAN+rVV10's value."}, {"quantity": "energy of the highest saddle, from the reactants apart", "eV": {"r²SCAN+rVV10": -2.37, "optB88-vdW": -2.11, "rev-vdW-DF2": -1.88, "RPBE": 0.3}, "agreement": "The slab's 3 methods with dispersion agree on the sign, and span 0.49 eV, or 21% of r²SCAN+rVV10's value. RPBE, without dispersion, has the opposite sign to r²SCAN+rVV10."}, {"quantity": "reaction energy with all the products on the surface, from the reactants apart", "eV": {"r²SCAN+rVV10": -2.93, "optB88-vdW": -2.57, "rev-vdW-DF2": -2.39, "RPBE": -0.19}, "agreement": "The slab's 3 methods with dispersion agree on the sign, and span 0.54 eV, or 18% of r²SCAN+rVV10's value. RPBE, without dispersion, has the same sign as r²SCAN+rVV10."}], "notes": ["In optB88-vdW the atoms' moments differ much from r²SCAN+rVV10's in the surface before the step, the path's start, the saddle and the path's end.", "In rev-vdW-DF2 the atoms' moments differ much from r²SCAN+rVV10's in the surface before the step, the path's start, the saddle and the path's end.", "In RPBE the atoms' moments differ much from r²SCAN+rVV10's in the surface before the step, the path's start, the saddle and the path's end."], "states": [{"state": "the path's start", "is": "a minimum", "energy_eV": -2.71, "lengths_Å": {"Hf97–Cl118": 2.67, "Cl118–Ta69": 2.54}, "bonded_neighbours_Å": {"Ta69": "N53 2.20, N85 2.22, N84 2.22, N81 2.26, N88 2.34, Cl118 2.54", "Hf97": "N81 2.15, 10 C at 2.50 to 2.62, Cl118 2.67, Cl119 2.67", "Cl118": "Ta69 2.54, Hf97 2.67"}, "bader_charges_e": {"Ta69": 1.89, "Hf97": 2.26, "Cl118": -0.7, "sum over the atoms from the gas": -0.14}, "moments_muB": {"cell": 0.58, "Ta69": 0.01, "Hf97": 0.0, "Cl118": 0.0}, "work_function_eV": 2.67, "dipole_e_Å": 0.89, "other_bonds_since_the_reactants": "Ta66–Cl119 and N81–Hf97 formed"}, {"state": "the saddle", "is": "a saddle", "energy_eV": -2.37, "lengths_Å": {"Hf97–Cl118": 3.86, "Cl118–Ta69": 2.73}, "imaginary_wavenumber_per_cm": 62, "bonded_neighbours_Å": {"Ta69": "N53 2.18, N85 2.22, N84 2.22, N81 2.24, N88 2.33, Cl118 2.73", "Hf97": "N81 2.11, 10 C at 2.48 to 2.58, Cl119 2.48", "Cl118": "Ta69 2.73, Ta73 2.88"}, "bader_charges_e": {"Ta69": 1.9, "Hf97": 2.19, "Cl118": -0.74, "sum over the atoms from the gas": -0.3}, "moments_muB": {"cell": 0.69, "Ta69": 0.02, "Hf97": 0.0, "Cl118": 0.0}, "work_function_eV": 2.71, "dipole_e_Å": 0.86, "other_bonds_since_the_reactants": "Ta66–Cl119, Ta73–Cl118 and N81–Hf97 formed"}, {"state": "the path's end", "is": "a minimum", "energy_eV": -2.93, "lengths_Å": {"Hf97–Cl118": 5.06, "Cl118–Ta69": 4.14}, "bonded_neighbours_Å": {"Ta69": "N81 2.16, N53 2.19, N85 2.20, N84 2.21, N88 2.35", "Hf97": "N81 2.13, 10 C at 2.45 to 2.56, Cl119 2.59", "Cl118": "Ta73 2.43"}, "bader_charges_e": {"Ta69": 1.75, "Hf97": 2.04, "Cl118": -0.7, "sum over the atoms from the gas": -0.56}, "moments_muB": {"cell": 0.07, "Ta69": 0.11, "Hf97": 0.25, "Cl118": 0.0}, "work_function_eV": 3.03, "dipole_e_Å": 0.6, "other_bonds_since_the_reactants": "Ta66–Cl119, Ta73–Cl118 and N81–Hf97 formed"}], "vibrations_at_its_top": {"method": "r²SCAN+rVV10, harmonic, with imaginary wavenumbers written as negative", "moving_atoms": "C10H10Cl2HfN", "zero_point_energy_less_the_reactants_eV": -0.01, "wavenumbers_per_cm": [3249, 3238, 3231, 3230, 3222, 3216, 3212, 3200, 3156, 3028, 1468, 1461, 1457, 1451, 1395, 1392, 1385, 1380, 1279, 1270, 1150, 1144, 1089, 1085, 1079, 1072, 1041, 1039, 1028, 1014, 948, 928, 923, 908, 879, 862, 858, 856, 841, 839, 828, 824, 814, 812, 623, 621, 617, 615, 577, 418, 351, 300, 294, 283, 273, 268, 245, 237, 214, 207, 165, 159, 149, 125, 106, 92, 90, 86, 49, 46, 39, -55]}, "positions_Å": {"the saddle": "N53 7.76 4.48 8.16; Ta66 4.75 7.68 10.33; Ta69 7.72 4.74 10.33; Ta73 10.91 4.55 10.30; N81 6.32 6.21 11.29; N84 6.26 3.08 10.54; N85 9.32 6.28 10.26; N88 9.28 3.01 10.22; Hf97 5.95 6.47 13.35; C98 3.88 5.12 14.03; C99 4.55 4.31 13.08; C100 5.82 3.95 13.63; C101 5.92 4.54 14.90; C102 4.72 5.27 15.15; H103 2.90 5.56 13.90; H104 4.05 3.83 12.24; H105 6.56 3.33 13.15; H106 6.76 4.44 15.57; H107 4.49 5.83 16.04; C108 6.50 8.46 14.82; C109 7.08 7.34 15.44; C110 8.08 6.82 14.59; C111 8.16 7.67 13.45; C112 7.17 8.68 13.59; H113 5.68 9.05 15.19; H114 6.79 6.93 16.39; H115 8.71 5.97 14.76; H116 8.89 7.57 12.66; H117 6.95 9.45 12.88; Cl118 9.20 4.52 12.61; Cl119 4.10 8.03 12.81", "the path's end": "N53 7.76 4.49 8.12; Ta66 4.73 7.68 10.32; Ta69 7.64 4.78 10.29; Ta73 10.95 4.53 10.38; N81 6.24 6.18 11.14; N84 6.23 3.09 10.49; N85 9.29 6.22 10.34; N88 9.27 3.08 10.31; Hf97 6.23 6.20 13.28; C98 4.10 5.05 14.06; C99 4.67 4.22 13.06; C100 5.93 3.75 13.55; C101 6.11 4.30 14.83; C102 4.98 5.11 15.14; H103 3.15 5.56 13.98; H104 4.08 3.77 12.26; H105 6.57 3.03 13.06; H106 6.95 4.09 15.48; H107 4.83 5.67 16.06; C108 7.17 8.47 13.99; C109 7.16 7.62 15.10; C110 8.08 6.56 14.86; C111 8.64 6.74 13.57; C112 8.07 7.94 13.03; H113 6.58 9.36 13.86; H114 6.57 7.76 16.00; H115 8.35 5.78 15.54; H116 9.41 6.14 13.12; H117 8.51 8.53 12.22; Cl118 10.90 4.31 12.81; Cl119 4.35 7.92 12.83"}, "notes_on_the_results": {"doubts": ["The single point of the surface before the step has a force of 0.10 eV/Å, where the run that made its structure had 0.03. That run had no spin, and the single point has moments.", "The single point of the path's start has a force of 0.12 eV/Å, where the run that made its structure had 0.02. That run had no spin, and the single point has moments.", "The single point of the saddle has a force of 0.16 eV/Å, where the run that made its structure had 0.01. That run had no spin, and the single point has moments.", "The single point of the path's end has a force of 0.21 eV/Å, where the run that made its structure had 0.01. That run had no spin, and the single point has moments."]}}, {"sort": "scission of its Hf–C₅H₅ bond", "equation": "HfCp₂Cl₂ → Hf(C₅H₅)Cl₂* + C₅H₅*", "reacting_bonds": {"where_the_path's_search_began": "with the molecule's Hf brought to an N atom bonded to five Ta, and its C to a Ta atom bonded to five N", "bonds_to_break": ["Hf97–C108", "Hf97–C109", "Hf97–C110", "Hf97–C111", "Hf97–C112"], "pairs_that_the_search_drew_together": ["Hf97–N81", "C112–Ta70"]}, "outcome": "One saddle was found on the path. The product has a lower form, which a learned potential found and DFT relaxed, and the way to it wasn't calculated. The reaction energy is that form's.", "doubts": ["Some of these results are doubtful; see the notes after them."], "values": [{"quantity": "barrier, from the bound molecule to the highest saddle", "eV": {"r²SCAN+rVV10": 0.55, "optB88-vdW": 0.44, "rev-vdW-DF2": 0.5, "RPBE": 0.4}, "agreement": "The slab's 3 methods with dispersion span 0.11 eV, or 20% of r²SCAN+rVV10's value."}, {"quantity": "energy of the highest saddle, from the reactants apart", "eV": {"r²SCAN+rVV10": -2.15, "optB88-vdW": -1.99, "rev-vdW-DF2": -1.71, "RPBE": 0.33}, "agreement": "The slab's 3 methods with dispersion agree on the sign, and span 0.44 eV, or 20% of r²SCAN+rVV10's value. RPBE, without dispersion, has the opposite sign to r²SCAN+rVV10."}, {"quantity": "reaction energy with all the products on the surface, from the reactants apart", "eV": {"r²SCAN+rVV10": -2.9, "optB88-vdW": -2.72, "rev-vdW-DF2": -2.5, "RPBE": -0.17}, "agreement": "The slab's 3 methods with dispersion agree on the sign, and span 0.40 eV, or 14% of r²SCAN+rVV10's value. RPBE, without dispersion, has the same sign as r²SCAN+rVV10."}], "notes": ["Where two minima follow each other on the path, the saddle between them wasn't located. They can differ in conformation or in bonding.", "In optB88-vdW the atoms' moments differ much from r²SCAN+rVV10's in the surface before the step, the path's start, the saddle, the path's end and the settled product.", "In rev-vdW-DF2 the atoms' moments differ much from r²SCAN+rVV10's in the surface before the step, the path's start, the saddle, the path's end and the settled product.", "In RPBE the atoms' moments differ much from r²SCAN+rVV10's in the surface before the step, the path's start, the saddle, the path's end and the settled product."], "states": [{"state": "the saddle", "is": "a saddle", "energy_eV": -2.15, "lengths_Å": {"Hf97–C108": 2.84, "Hf97–C109": 3.52, "Hf97–C110": 4.54, "Hf97–C111": 4.66, "Hf97–C112": 3.69, "Hf97–N81": 2.11, "C112–Ta70": 2.55}, "imaginary_wavenumber_per_cm": 40, "bonded_neighbours_Å": {"Ta70": "N81 2.16, N85 2.22, N82 2.22, N54 2.25, N86 2.34, C112 2.55", "N81": "Hf97 2.11, Ta70 2.16, Ta69 2.20, Ta66 2.23, Ta65 2.24", "Hf97": "N81 2.11, C99 2.49, C98 2.49, C100 2.50, C102 2.51, C101 2.52, C108 2.84, Cl118 2.55, Cl119 2.60", "C108": "H113 1.08, C109 1.40, C112 1.44, Hf97 2.84", "C109": "H114 1.08, C108 1.40, C110 1.41", "C110": "H115 1.08, C111 1.39, C109 1.41", "C111": "H116 1.09, C110 1.39, C112 1.44", "C112": "H117 1.09, C111 1.44, C108 1.44, Ta70 2.55"}, "bader_charges_e": {"Ta70": 1.93, "N81": -1.69, "Hf97": 1.93, "C108": -0.17, "C109": -0.03, "C110": -0.04, "C111": -0.14, "C112": -0.24, "sum over the atoms from the gas": -0.61}, "moments_muB": {"cell": 0.8, "Ta70": 0.0, "N81": 0.0, "Hf97": 0.01, "C108": 0.0, "C109": 0.0, "C110": 0.0, "C111": 0.0, "C112": 0.0}, "work_function_eV": 3.49, "dipole_e_Å": 0.16, "other_bonds_since_the_reactants": "Ta66–Cl119 and Ta69–Cl118 formed"}, {"state": "the settled product", "bonded_neighbours_Å": {"Ta70": "N81 2.06, N54 2.14, N82 2.19, N85 2.19, N86 2.36", "N81": "Ta70 2.06, Ta69 2.22, Ta66 2.24, Ta65 2.39, Hf97 2.11", "Hf97": "N81 2.11, C98 2.49, C99 2.50, C102 2.51, C100 2.51, C101 2.53, Cl118 2.54, Cl119 2.54", "C108": "H113 1.08, C109 1.41, C112 1.42", "C109": "H114 1.08, C108 1.41, C110 1.45, Ta77 2.65", "C110": "H115 1.09, C111 1.43, C109 1.45, Ta78 2.48", "C111": "H116 1.08, C112 1.40, C110 1.43", "C112": "H117 1.08, C111 1.40, C108 1.42"}, "bader_charges_e": {"Ta70": 1.86, "N81": -1.69, "Hf97": 1.8, "C108": -0.09, "C109": -0.2, "C110": -0.26, "C111": -0.11, "C112": -0.08}, "moments_muB": {"cell": -0.11, "Ta70": -0.01, "N81": 0.0, "Hf97": 0.01, "C108": 0.0, "C109": 0.0, "C110": 0.0, "C111": 0.0, "C112": 0.0}, "work_function_eV": 3.43, "dipole_e_Å": 0.19}], "notes_on_the_results": {"doubts": ["Hf97–C109, Hf97–C110, Hf97–C111 and Hf97–C112 parted between the path's start and intermediate 1, where no saddle was located, so the saddles given are those of other parts of the step.", "Intermediate 1 lies 0.54 eV above the path's start. No path up to it was converged, so a higher saddle may lie there.", "The single point of the surface before the step has a force of 0.10 eV/Å, where the run that made its structure had 0.03. That run had no spin, and the single point has moments.", "The single point of the path's start has a force of 0.11 eV/Å, where the run that made its structure had 0.01. That run had no spin, and the single point has moments.", "The single point of intermediate 1 has a force of 0.11 eV/Å, where the run that made its structure had 0.02. That run had no spin, and the single point has moments.", "The single point of the saddle has a force of 0.15 eV/Å, where the run that made its structure had 0.01. That run had no spin, and the single point has moments.", "The single point of the path's end has a force of 0.22 eV/Å, where the run that made its structure had 0.02. That run had no spin, and the single point has moments.", "The single point of the settled product has a force of 0.11 eV/Å, where the run that made its structure had 0.02. That run had no spin, and the single point has moments."]}}, {"sort": "scission of one of its C–H bonds at the face's N", "equation": "HfCp₂Cl₂ → C₁₀H₉Cl₂Hf* + H*, by C–H scission, with the H going to the face's N", "reacting_bonds": {"where_the_path's_search_began": "at a C bonded to two C, one H and one Hf, with the molecule's H brought to an N atom bonded to five Ta, and its C to a Ta atom bonded to five N", "bonds_to_form": ["H116–N86"], "bonds_to_break": ["C111–H116"], "pairs_that_the_search_drew_together": ["C111–Ta70"]}, "outcome": "One saddle was found on the path. The product has a lower form, which a learned potential found and DFT relaxed, and the way to it wasn't calculated. The reaction energy is that form's.", "doubts": ["Some of these results are doubtful; see the notes after them."], "values": [{"quantity": "barrier, from the bound molecule to the highest saddle", "eV": {"r²SCAN+rVV10": 0.71, "optB88-vdW": 0.8, "rev-vdW-DF2": 0.72, "RPBE": 0.83}, "agreement": "The slab's 3 methods with dispersion span 0.09 eV, or 13% of r²SCAN+rVV10's value."}, {"quantity": "energy of the highest saddle, from the reactants apart", "eV": {"r²SCAN+rVV10": -2.0, "optB88-vdW": -1.64, "rev-vdW-DF2": -1.49, "RPBE": 0.76}, "agreement": "The slab's 3 methods with dispersion agree on the sign, and span 0.51 eV, or 26% of r²SCAN+rVV10's value. RPBE, without dispersion, has the opposite sign to r²SCAN+rVV10."}, {"quantity": "reaction energy with all the products on the surface, from the reactants apart", "eV": {"r²SCAN+rVV10": -2.4, "optB88-vdW": -2.11, "rev-vdW-DF2": -1.92, "RPBE": 0.22}, "agreement": "The slab's 3 methods with dispersion agree on the sign, and span 0.48 eV, or 20% of r²SCAN+rVV10's value. RPBE, without dispersion, has the opposite sign to r²SCAN+rVV10."}], "notes": ["In optB88-vdW the atoms' moments differ much from r²SCAN+rVV10's in the surface before the step, the path's start, the saddle, the path's end and the settled product.", "In rev-vdW-DF2 the atoms' moments differ much from r²SCAN+rVV10's in the surface before the step, the path's start, the saddle, the path's end and the settled product.", "In RPBE the atoms' moments differ much from r²SCAN+rVV10's in the surface before the step, the path's start, the saddle, the path's end and the settled product."], "states": [{"state": "the saddle", "is": "a saddle", "energy_eV": -2.0, "lengths_Å": {"H116–N86": 1.31, "C111–H116": 1.43, "C111–Ta70": 2.37}, "angles_deg": {"C111–H116–N86": 167}, "imaginary_wavenumber_per_cm": 1336, "bonded_neighbours_Å": {"Ta70": "H116 2.15, N54 2.21, N82 2.21, N85 2.21, N81 2.26, N86 2.45, C111 2.37", "N86": "H116 1.31, Ta75 2.22, Ta74 2.25, Ta43 2.32, Ta71 2.45, Ta70 2.45", "C111": "C110 1.44, C112 1.44, Ta70 2.37, Hf97 2.53", "H116": "N86 1.31, Ta70 2.15"}, "bader_charges_e": {"Ta70": 1.79, "N86": -1.72, "C111": -0.54, "H116": 0.36, "sum over the atoms from the gas": -0.22}, "moments_muB": {"cell": 0.44, "Ta70": 0.0, "N86": 0.0, "C111": 0.0, "H116": 0.0}, "work_function_eV": 2.83, "dipole_e_Å": 0.75, "other_bonds_since_the_reactants": "Ta66–Cl119, Ta69–Cl118 and N81–Hf97 formed"}, {"state": "the settled product", "bonded_neighbours_Å": {"Ta70": "N82 2.21, N85 2.24, N54 2.26, N81 2.29, N86 2.50, C111 2.26", "N86": "H116 1.03, Ta43 2.26, Ta75 2.36, Ta74 2.44, Ta71 2.46, Ta70 2.50", "C111": "C110 1.43, C112 1.44, Ta70 2.26, Hf97 2.42", "H116": "N86 1.03"}, "bader_charges_e": {"Ta70": 1.83, "N86": -1.69, "C111": -0.56, "H116": 0.4}, "moments_muB": {"cell": -0.02, "Ta70": 0.01, "N86": 0.01, "C111": 0.0, "H116": 0.0}, "work_function_eV": 3.01, "dipole_e_Å": 0.59}], "notes_on_the_results": {"doubts": ["The single point of the surface before the step has a force of 0.10 eV/Å, where the run that made its structure had 0.03. That run had no spin, and the single point has moments.", "The single point of the path's start has a force of 0.11 eV/Å, where the run that made its structure had 0.02. That run had no spin, and the single point has moments.", "The single point of the saddle has a force of 0.15 eV/Å, where the run that made its structure had 0.02. That run had no spin, and the single point has moments.", "The single point of the path's end has a force of 0.13 eV/Å, where the run that made its structure had 0.03. That run had no spin, and the single point has moments."]}}], "other_sorts_that_were_searched": [{"sort": "scission of one of its C–H bonds on the face's metal atoms", "equation": "HfCp₂Cl₂ → C₁₀H₉Cl₂Hf* + H*, by C–H scission, on the face's metal atoms", "outcome": "The potential ranked it behind those above, so DFT didn't follow it."}], "rates": {"about": "Rates are by transition-state theory, from each named method's energies on r²SCAN+rVV10's structures, with a value for each temperature. The spread is the range of the methods' logarithms. rev-vdW-DF2 and optB88-vdW are close kin, so their agreement shows little. Gases are ideal, with their translation, rigid rotation, symmetry number and spin. Calculated vibrations are r²SCAN+rVV10's harmonic ones, of the whole molecule and of the surface's light atoms that it engages. A small imaginary one counts as real, and any under 50 cm⁻¹ is raised to that. Estimated vibrations come from a rule of ours, which turns a gas's rigid motions into soft vibrations and is fitted to calculated ones, so their prefactors are only typical ones. On 919 calculated states, most of them outside that fit, it misses the free energy's thermal part by 12% on average (about 13-fold in a rate at 280 °C), and by far more with bulky ligands, so it's shifted to match a like calculated state where there is one. Every site is taken to cover 0.2 nm², to match the calculated one, to ignore its neighbours and to trap each molecule that strikes it while it's empty. Desorption follows from that by detailed balance. “At once” marks a constant over kT/h, about 10¹³ s⁻¹, where this theory fails and no spread is given. A reaction's rate is how fast an unreacted site is converted for good, if that were its only reaction. A product can fall back until its by-product leaves, or until a further step uses it up, which is assumed to take a second. Only the time that a site spends unreacted is counted, so a rate can exceed that step's. The rate includes the wait for a molecule, so it can't exceed the collisions, and methods that all reach that limit may still differ on the barrier. Tunnelling, other conformers and a weakly bound molecule's free gliding are left out, so the spread isn't the whole error. These are single steps on an ideal face, and not rates of growth.", "celsius": [150, 250, 350, 450], "gas_pressure_Pa": 10, "log10_collisions_with_a_site_per_second": [4.1, 4.1, 4.0, 4.0], "the_whole_molecule": {"vibrations": "calculated", "entropy_of_adsorption_J_per_mol_K_at_250_C_and_1_bar": -206, "desorption": {"log10_prefactor_per_second_at_250_C": 18.6, "arrhenius_activation_energy_eV_at_250_C": {"r²SCAN+rVV10": 2.61, "rev-vdW-DF2": 2.12, "optB88-vdW": 2.34}, "log10_rate_constant_per_second": {"r²SCAN+rVV10": [-12.5, -6.6, -2.5, 0.3], "rev-vdW-DF2": [-6.6, -1.8, 1.5, 3.8], "optB88-vdW": [-9.3, -3.9, -0.3, 2.2], "spread": [5.9, 4.8, 4.0, 3.5]}}, "log10_share_of_sites_taken_if_it_did_not_react": {"r²SCAN+rVV10": [0.0, 0.0, 0.0, 0.0], "rev-vdW-DF2": [0.0, 0.0, 0.0, -0.2], "optB88-vdW": [0.0, 0.0, 0.0, 0.0], "spread": [0.0, 0.0, 0.0, 0.2]}}, "reactions": [{"equation": "HfCp₂Cl₂ → Hf(C₅H₅)₂Cl* + Cl*", "note": "By r²SCAN+rVV10 at 150 °C its product mostly falls back, so its rate rests on the assumed further step, and would be higher if that is quicker.", "vibrations": "calculated", "over_its_transition_state_from_the_bound_molecule": {"log10_prefactor_per_second_at_250_C": 12.6, "arrhenius_activation_energy_eV_at_250_C": {"r²SCAN+rVV10": 0.32, "rev-vdW-DF2": 0.31, "optB88-vdW": 0.31}, "log10_rate_constant_per_second": {"r²SCAN+rVV10": [8.7, 9.5, 10.0, 10.3], "rev-vdW-DF2": [8.9, 9.6, 10.0, 10.4], "optB88-vdW": [8.9, 9.6, 10.1, 10.4], "spread": [0.2, 0.1, 0.1, 0.1]}}, "log10_reverse_rate_constant_per_second": {"r²SCAN+rVV10": [5.7, 7.0, 7.9, 8.5], "rev-vdW-DF2": [6.3, 7.5, 8.3, 8.9], "optB88-vdW": [6.9, 7.9, 8.7, 9.2], "spread": [1.2, 0.9, 0.8, 0.7]}, "log10_rate_of_first_reaching_its_product_per_site_per_second": {"r²SCAN+rVV10": [4.1, 4.1, 4.0, 4.0], "rev-vdW-DF2": [4.1, 4.1, 4.0, 4.0], "optB88-vdW": [4.1, 4.1, 4.0, 4.0], "spread": [0.0, 0.0, 0.0, 0.0]}, "log10_rate_per_site_per_second_if_it_were_the_only_reaction": {"r²SCAN+rVV10": [3.0, 2.4, 2.1, 1.8], "rev-vdW-DF2": [2.5, 2.1, 1.7, 1.3], "optB88-vdW": [2.0, 1.6, 1.4, 1.2], "spread": [1.0, 0.8, 0.7, 0.6]}}, {"equation": "HfCp₂Cl₂ → Hf(C₅H₅)Cl₂* + C₅H₅*", "note": "By r²SCAN+rVV10 at 150 °C its product mostly falls back, so its rate rests on the assumed further step, and would be higher if that is quicker.", "vibrations": "calculated and estimated", "over_its_transition_state_from_the_bound_molecule": {"log10_prefactor_per_second_at_250_C": 13.0, "log10_rate_constant_per_second": {"r²SCAN+rVV10": [7.1, 8.2, 9.0, 9.5], "rev-vdW-DF2": [7.7, 8.7, 9.4, 9.9], "optB88-vdW": [8.4, 9.3, 9.9, 10.3], "spread": [1.3, 1.1, 0.9, 0.8]}}, "log10_rate_per_site_per_second_if_it_were_the_only_reaction": {"r²SCAN+rVV10": [2.7, 2.2, 1.8, 1.6], "rev-vdW-DF2": [3.7, 3.1, 2.6, 2.1], "optB88-vdW": [3.6, 3.1, 2.6, 2.2], "spread": [1.0, 0.9, 0.8, 0.6]}}, {"equation": "HfCp₂Cl₂ → C₁₀H₉Cl₂Hf* + H*, by C–H scission, with the H going to the face's N", "note": "By r²SCAN+rVV10 at 150 °C its product mostly falls back, so its rate rests on the assumed further step, and would be higher if that is quicker.", "vibrations": "calculated and estimated", "over_its_transition_state_from_the_bound_molecule": {"log10_prefactor_per_second_at_250_C": 12.6, "log10_rate_constant_per_second": {"r²SCAN+rVV10": [4.9, 6.4, 7.4, 8.1], "rev-vdW-DF2": [4.9, 6.3, 7.3, 8.1], "optB88-vdW": [3.9, 5.5, 6.7, 7.5], "spread": [1.0, 0.9, 0.7, 0.6]}}, "log10_rate_per_site_per_second_if_it_were_the_only_reaction": {"r²SCAN+rVV10": [-3.2, -2.6, -2.2, -1.9], "rev-vdW-DF2": [-3.1, -2.5, -2.1, -2.0], "optB88-vdW": [-3.5, -2.8, -2.4, -2.0], "spread": [0.4, 0.3, 0.3, 0.1]}}]}, "notes_on_the_results": {"doubts": ["The single point of the surface alone has a force of 0.10 eV/Å, where the run that made its structure had 0.03. That run had no spin, and the single point has moments.", "The single point of the bound molecule has a force of 0.11 eV/Å, where the run that made its structure had 0.03. That run had no spin, and the single point has moments.", "The program warned of the electronic state or energy of the bound molecule (changed order)."]}, "run_times": ["placing of the adsorbate's starts, by geometry alone: 6 s on 4 vCPUs (Intel Xeon).", "relaxations with a learned potential, and not DFT, 2 runs (119 atoms): 3 to 39 s each on one shared H100.", "anneals by molecular dynamics, and relaxations with a learned potential, and not DFT, 4 runs (119 atoms): 24 to 83 s each on one shared H100.", "search for poses with the learned potential PET-MAD-S 1.6.0 and D3 (119 atoms): 919 s on 16 vCPUs (AMD EPYC).", "r²SCAN+rVV10 relaxation, with the learned potential PET-MAD choosing the steps, 10 runs (96 to 119 atoms): 373 to 2,663 s each on 16 vCPUs (AMD EPYC, Intel Xeon).", "r²SCAN+rVV10 single point, with a search for lower electronic states, 14 runs (96 to 119 atoms): 3,544 to 12,554 s each on 32 vCPUs (AMD EPYC, Intel Xeon).", "r²SCAN+rVV10 relaxation of a molecule in the DFT code, with the learned potential PET-MAD choosing the steps (23 atoms): 28 s on 16 vCPUs (AMD EPYC).", "r²SCAN+rVV10 single point of a molecule in the DFT code, with a search for lower electronic states (23 atoms): 35 s on 16 vCPUs (AMD EPYC).", "search for the step's paths with the learned potential PET-MAD and D3(BJ), 4 runs (119 atoms): 3,003 to 5,355 s each on 32 vCPUs (AMD EPYC).", "r²SCAN+rVV10 search for saddles and their ends in the DFT code, with the learned potential PET-MAD choosing the steps, 3 runs (119 atoms): 4,028 to 6,732 s each on 32 vCPUs (AMD EPYC).", "rev-vdW-DF2 single point of a molecule in the DFT code, with a search for lower electronic states (23 atoms): 33 s on 16 vCPUs (AMD EPYC).", "optB88-vdW single point of a molecule in the DFT code, with a search for lower electronic states (23 atoms): 31 s on 16 vCPUs (AMD EPYC).", "RPBE single point of a molecule in the DFT code, with a search for lower electronic states (23 atoms): 21 s on 16 vCPUs (AMD EPYC).", "rev-vdW-DF2 single point, with a search for lower electronic states, 4 runs (96 to 119 atoms): 455 to 1,500 s each on 32 vCPUs (Intel Xeon).", "optB88-vdW single point, with a search for lower electronic states, 4 runs (96 to 119 atoms): 409 to 996 s each on 32 vCPUs (AMD EPYC, Intel Xeon).", "RPBE single point, with a search for lower electronic states, 4 runs (96 to 119 atoms): 364 to 3,432 s each on 32 vCPUs (AMD EPYC, Intel Xeon).", "rev-vdW-DF2 single points on 3 structures in the DFT code, with a search for lower electronic states, 3 runs (119 atoms): 1,359 to 3,738 s each on 32 vCPUs (AMD EPYC, Intel Xeon).", "optB88-vdW single points on 3 structures in the DFT code, with a search for lower electronic states, 3 runs (119 atoms): 1,498 to 7,980 s each on 32 vCPUs (Intel Xeon).", "RPBE single points on 3 structures in the DFT code, with a search for lower electronic states, 3 runs (119 atoms): 2,306 to 6,892 s each on 32 vCPUs (AMD EPYC, Intel Xeon).", "r²SCAN+rVV10 search for saddles and their ends in the DFT code, with the learned potential PET-MAD choosing the steps, 2 runs (119 atoms): 2,995 to 7,700 s each on 16 vCPUs (AMD EPYC, Intel Xeon).", "r²SCAN+rVV10 single point, with a search for lower electronic states (119 atoms): 4,046 s on 60 vCPUs (AMD EPYC).", "r²SCAN+rVV10 force constants by finite differences in the DFT code, 34 runs (23 to 119 atoms): 1,054 to 7,191 s each on 16 vCPUs (AMD EPYC, Intel Xeon)."]}